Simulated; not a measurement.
{"reaction": "HfEt3 → HfEt2 + Et", "what": "Loss of Et from triethylhafnium as a radical, in the gas", "ligands": {"Et": "ethyl"}, "about": "Each species is calculated as one uncharged molecule in vacuum, in its lowest form found, whatever its form in a real solid, liquid or vapour. Molecules are chosen to fill series, and some have never been made.", "series": ["Loss of Et from MEt3 as a radical, in the gas", "Loss of X from HfX3 as a radical, in the gas", "Loss of Et from HfEtₙ as a radical, in the gas"], "method": {"program": "The DFT code, in Gaussian basis sets, with all electrons and scalar relativity (X2C).", "structures": "Shapes, conformers and spins were searched with the learned potential OrbMol-v2. The lowest few of each spin were then relaxed in PBE0-D3(BJ), which also gave the harmonic vibrations. That used x2c-TZVPPall on C and H, and the energies' basis on other atoms.", "energies": "Single points on those structures, each with a search for lower electronic states, in x2c-TZVPPall (quadruple zeta from K on) with added diffuse functions, and with no counterpoise correction. Open shells are unrestricted, and so is a singlet where that lowers it. Each species has the spin that is lowest in ωB97M-V, which is the main method. ωB97M(2) is a double hybrid. Its second-order term can fail badly for a partly filled d shell, above all in the first row.", "CCSD(T)": "On restricted Hartree–Fock orbitals, in x2c-TZVPPall, plus MP2's change on going to x2c-QZVPPall with added diffuse functions. Hf to Hg instead have cc-pwCVTZ-PP and cc-pwCVQZ-PP, with core potentials. The valence is correlated, with any shells just under it, and the rest is frozen. It isn't extrapolated to a complete basis.", "thermal_terms": "An ideal gas at 1 bar, of rigid rotors with PBE0-D3(BJ)'s unscaled harmonic vibrations. The entropy of modes under about 100 cm⁻¹ is damped by Grimme's formula. Only one conformer counts, so entropies and free energies of floppy molecules are rough. All the methods share these terms, and the spin–orbit shift.", "charges_and_bond_orders": "Intrinsic charges and spin populations come from the DFT code's own form of intrinsic atomic orbitals, and bond orders are Wiberg–Mayer indices in similar orbitals.", "spin_orbit_coupling": "Its shift is that of self-consistent two-component PBE0, in a triple-zeta basis with spin–orbit core potentials on heavy atoms. A light degenerate radical has its first-order lowering instead, and a free F, Cl or Br atom has its hydride's shift plus that lowering (an atom's from the DFT code's built-in PBE atom)."}, "check_against_measurements": "This reaction counts as unchecked, as the check had too few cases like it. On 30 measured transition metals' bond enthalpies (nearly all to F, Cl or methyl, and none of them to Zr or Hf), ωB97M-V is off by a mean of 18 kJ/mol (4.8%), and passes the marks that were set beforehand.", "check_of_the_search": "Of 139 random reactions that were searched again, with 2.5 times the effort and other random starts, 0 of 263 species and 2 of 32 saddles came out over 4 kJ/mol lower. The largest fall in a barrier was 41 kJ/mol (13%). The reaction enthalpies moved by a mean of 0.1 kJ/mol (0.04%). That leaves out 1 whose repeat hadn't ended.", "products_less_reactants": {"enthalpy_at_298_K_kJ_per_mol": {"ωB97M-V": 269.9, "PBE0-D3(BJ)": 277.8, "r²SCAN-D4": 274.7, "ωB97M(2)": 279.6, "CCSD(T)": 263.2}, "agreement": "The 5 values agree on its sign. They span 16 kJ/mol, or 6% of ωB97M-V's.", "its_parts_kJ_per_mol": {"ωB97M-V electronic energy": 279.6, "spin–orbit shift": -1.6, "PBE0-D3(BJ) zero-point energy": -9.1, "heating to 298 K": 1.0}, "PBE0-D3(BJ)_entropy_at_298_K_J_per_mol_K": 174, "ωB97M-V_Gibbs_energy_at_1_bar_kJ_per_mol": {"298 K": 218, "500 K": 180, "700 K": 143}, "D3(BJ)_dispersion's_part_of_PBE0's_value_kJ_per_mol": 8.3}, "the_broken_bond_in_PBE0-D3(BJ)": {"ligand": "Et", "distances_Å": {"Hf–C": 2.184}, "bond_order": 0.89, "relaxed_force_constant_N_per_m": 175, "ligand's_intrinsic_charge_e": -0.37, "ligand's_Bader_charge_e": -0.57, "electronic_energy_to_part_the_unrelaxed_fragments_kJ_per_mol": 330, "their_relaxation_afterwards_kJ_per_mol": {"the rest": -5, "the ligand": -38}}, "ceilings_on_the_rate": {"method": "A rough ceiling, as no path was searched: the equilibrium constant, times the rate at which the two products would rejoin if every collision of hard spheres 5 Å across did so, and at most kT/h. A barrier to rejoining, a change of spin or the need to line up makes the real rate lower, perhaps by powers of ten. It's the forward rate alone, in the high-pressure limit, so a small molecule at a reactor's pressure can be far slower, and a surface far faster. The rates aren't checked against measurements, and an error of 10 kJ/mol changes one 8-fold at 300 °C. The methods share their entropies, whose error can be tenfold too, and isn't in the spread.", "200 °C": {"log10_of_the_rate_per_s": {"ωB97M-V": -10.6, "PBE0-D3(BJ)": -11.5, "r²SCAN-D4": -11.1, "ωB97M(2)": -11.7, "CCSD(T)": -9.9}, "spread_across_methods_in_powers_of_ten": 1.8, "in_ωB97M-V": {"set_by": "the products' parting", "ΔH_kJ_per_mol": 268, "log10_of_the_prefactor_of_exp(−ΔH/RT)_per_s": 19.0}}, "300 °C": {"log10_of_the_rate_per_s": {"ωB97M-V": -5.4, "PBE0-D3(BJ)": -6.1, "r²SCAN-D4": -5.8, "ωB97M(2)": -6.3, "CCSD(T)": -4.8}, "spread_across_methods_in_powers_of_ten": 1.5, "in_ωB97M-V": {"set_by": "the products' parting", "ΔH_kJ_per_mol": 267, "log10_of_the_prefactor_of_exp(−ΔH/RT)_per_s": 19.0}}, "400 °C": {"log10_of_the_rate_per_s": {"ωB97M-V": -1.7, "PBE0-D3(BJ)": -2.3, "r²SCAN-D4": -2.1, "ωB97M(2)": -2.5, "CCSD(T)": -1.2}, "spread_across_methods_in_powers_of_ten": 1.3, "in_ωB97M-V": {"set_by": "the products' parting", "ΔH_kJ_per_mol": 266, "log10_of_the_prefactor_of_exp(−ΔH/RT)_per_s": 18.9}}}, "species": [{"species": "HfEt3", "name": "triethylhafnium", "formula": "C6H15Hf", "spin": "doublet", "⟨S²⟩_in_ωB97M-V": 0.751, "starts_relaxed": {"by the learned potential": 40, "by DFT, until clearly higher": 3}, "in_PBE0-D3(BJ)": {"bonds_to_the_centre": [{"ligand": "Et", "count": 3, "distances_Å": {"Hf–C": 2.184}, "bond_order": 0.89, "relaxed_force_constant_N_per_m": 175, "ligand's_intrinsic_charge_e": -0.37}], "angles_degrees": {"C–Hf–C": [115]}, "centre's_charge_e": {"intrinsic": 1.11, "Bader": 1.71}, "centre's_intrinsic_spin_population": 0.99, "dipole_moment_D": 0.02, "highest_filled_level_eV": -4.51, "orbital_gap_eV": 3.22, "zero_point_energy_kJ_per_mol": 492.5, "entropy_at_298_K_J_per_mol_K": 488, "strongest_harmonic_infrared_bands_[cm⁻¹,km/mol]": [[468, 64], [2912, 46], [3023, 199], [3081, 94], [3101, 63]], "atoms_Å": "Hf 0.000 0.000 0.000; C -1.320 2.334 1.823; C -0.046 1.541 1.547; H -2.175 1.677 2.005; H -1.233 2.988 2.696; H -1.584 2.968 0.972; H 0.227 0.937 2.436; H 0.809 2.212 1.385; C -1.898 -0.398 -2.598; C -1.881 -0.258 -1.079; H -2.892 -0.632 -2.993; H -1.568 0.523 -3.085; H -1.228 -1.193 -2.939; H -2.573 0.531 -0.749; H -2.259 -1.187 -0.605; C 2.875 1.074 -1.051; C 1.777 0.037 -1.269; H 3.753 0.902 -1.681; H 2.516 2.082 -1.270; H 3.225 1.081 -0.015; H 2.172 -0.983 -1.082; H 1.447 0.026 -2.318"}}, {"species": "HfEt2", "name": "diethylhafnium", "formula": "C4H10Hf", "spin": "singlet", "spins_tried": ["singlet", "triplet"], "electronic_energies_of_other_low_spins_over_this_one_kJ_per_mol": {"triplet": {"ωB97M-V": 56.9, "PBE0-D3(BJ)": 31.9, "r²SCAN-D4": 26.3, "ωB97M(2)": 49.8}}, "starts_relaxed": {"by the learned potential": 66, "by DFT, until clearly higher": 6}, "in_PBE0-D3(BJ)": {"bonds_to_the_centre": [{"ligand": "Et", "count": 1, "distances_Å": {"Hf–C": 2.164}, "bond_order": 0.91, "relaxed_force_constant_N_per_m": 194, "ligand's_intrinsic_charge_e": -0.35}, {"ligand": "Et", "count": 1, "distances_Å": {"Hf–C": 2.132}, "bond_order": 0.98, "relaxed_force_constant_N_per_m": 192, "ligand's_intrinsic_charge_e": -0.33}], "angles_degrees": {"C–Hf–C": [127]}, "centre's_charge_e": {"intrinsic": 0.68, "Bader": 1.14}, "dipole_moment_D": 0.39, "highest_filled_level_eV": -4.7, "orbital_gap_eV": 3.36, "zero_point_energy_kJ_per_mol": 327.6, "entropy_at_298_K_J_per_mol_K": 407, "strongest_harmonic_infrared_bands_[cm⁻¹,km/mol]": [[384, 33], [530, 24], [3033, 55], [3064, 31], [3112, 30]], "atoms_Å": "Hf 0.000 0.000 0.000; C -2.579 -0.536 1.614; C -1.483 0.525 1.486; H -3.322 -0.437 0.821; H -3.110 -0.474 2.569; H -2.186 -1.558 1.547; H -0.819 0.498 2.377; H -1.900 1.536 1.463; C 0.354 2.618 -2.084; C 0.700 1.222 -1.600; H -0.703 2.688 -2.351; H 0.538 3.359 -1.304; H 0.932 2.920 -2.963; H 0.536 0.465 -2.402; H 1.783 1.139 -1.351"}}, {"species": "Et", "name": "ethyl radical", "formula": "C2H5", "smiles": "[CH2]C", "spin": "doublet", "⟨S²⟩_in_ωB97M-V": 0.753}], "run_times": ["search over shapes, conformers and spins, with the learned potential OrbMol-v2, 3 runs (7 to 22 atoms): 14 to 174 s each on 4 vCPUs (AMD EPYC, Intel Xeon).", "PBE0-D3(BJ) relaxations and vibrations, in the DFT code, 2 runs (15 to 22 atoms): 1,141 to 1,568 s each on 8 vCPUs (AMD EPYC).", "single points in four functionals, with PBE0's charges and bond orders, in the DFT code, 3 runs (15 to 22 atoms): 339 to 471 s each on 8 vCPUs (AMD EPYC).", "PBE0-D3(BJ) relaxations and vibrations, in the DFT code (7 atoms): 20 s on 4 vCPUs (AMD EPYC).", "single points in four functionals, with PBE0's charges and bond orders, in the DFT code (7 atoms): 19 s on 4 vCPUs (AMD EPYC).", "PBE0 single points without and with spin–orbit coupling, in the DFT code (22 atoms): 96 s on 8 vCPUs (AMD EPYC).", "CCSD(T) in a triple-zeta basis, and MP2 in a quadruple-zeta one, in the DFT code (22 atoms): 66 s on one H100.", "PBE0 single points without and with spin–orbit coupling, in the DFT code, 2 runs (7 to 15 atoms): 6 to 127 s each on 4 vCPUs (AMD EPYC).", "CCSD(T) in a triple-zeta basis, and MP2 in a quadruple-zeta one, in the DFT code (15 atoms): 198 s on 16 vCPUs (AMD EPYC).", "CCSD(T) in a triple-zeta basis, and MP2 in a quadruple-zeta one, in the DFT code (7 atoms): 9 s on 4 vCPUs (AMD EPYC).", "PBE0-D3(BJ) single points of the two unrelaxed fragments, in the DFT code (15 atoms): 49 s on 8 vCPUs (AMD EPYC)."]}